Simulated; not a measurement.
{"formula": "Ni2Zn3Ge", "space_group": "Fd-3m", "property": "surface energy and work function", "of": {"face": "(1 0 0)", "terminations": ["4 Zn, with Zn at 0.71 Å beneath it as cut", "Zn, with 2 Ni at 0.24 Å beneath it as cut"]}, "method": {"name": "r²SCAN on a slab", "program": "dft", "known_error": "In our r²SCAN tests, work functions were 0.2 eV too low on average and up to 0.7 (37 faces of 16 crystals), and five elements' mean surface energies within 21% of measurement; compounds' are untested."}, "notes": ["The slab has no spin, so any moment that Ni would take up at the face is left out.", "The surface stress is rough: in our test on one face of a metal, it went from 0.8 to 1.9 N/m with the mesh and the thickness.", "The cut breaks 20.7 Ni–Zn (2.47 to 2.79 Å), 20.7 Zn–Zn (2.80 to 2.87 Å), 13.8 Zn–Ge (2.80 Å), 6.9 Ni–Ge (2.36 Å) and 6.9 Ni–Ni (2.69 Å) bonds per nm², for the two new faces together.", "The slab's two sides differ, so its energy and stress are their means, and any pair of numbers is in the order of the terminations.", "The slab is bare and stoichiometric. A learned potential (PET-OMat) chose its cut and starting positions, from which r²SCAN relaxed it, with its middle held. A reconstruction may have been missed, and no other thickness was tried."], "structure": {"origin_choice": 2, "cell": {"a": 10.756}, "sites": [["Ni", "32e", 0.2136, 0.2136, 0.2136], ["Zn", "48f", 0.441, 0.125, 0.125], ["Ge", "16c", 0, 0, 0]], "relaxed_in": "r²SCAN", "starting_structure": "a calculated one from the Materials Project", "slab": {"atoms": 48, "thickness_A": 10.8, "surface_cell": {"a": 7.61, "b": 7.61, "gamma": 90.0}}}, "values": {"mean_surface_energy_J_per_m2": 1.25, "work_function_eV": [4.2, 4.69], "mean_tensile_surface_stress_averaged_over_directions_N_per_m": 1.3, "outer_atoms_move_out_from_slab_middle_A": [{"Zn": -0.34}, {"Zn": -0.46}]}, "ground_state": {"method": "r²SCAN", "program": "dft", "energy_above_hull_meV_per_atom": 13, "magnetic_order": "none"}, "notes_on_the_results": {"notes": ["Another cut of this face gives 1.26 J/m², as the mean of its two sides.", "Another cut of this face gives 1.29 J/m²."]}, "run_times": {"this_property": ["The learned potential PET-OMat, first guess at the structure, which DFT may not use (24 atoms): 14 s on 4 vCPUs (AMD EPYC).", "The learned potential PET-OMat, screening and relaxations of candidate slabs, 4 runs: from 84 s (at most 112 atoms, 1 face) to 2.8 min (at most 139 atoms, 3 faces) on 16 vCPUs, summing to 9.8 min.", "r²SCAN relaxation in a fixed cell (48 atoms, 25 k-points, cell with vacuum, 4 steps): 5.0 min on 4 vCPUs (Intel Xeon Platinum 8175M).", "r²SCAN relaxation in a fixed cell (48 atoms, 25 k-points, cell with vacuum, 5 steps): 6 s on one H100 GPU.", "r²SCAN relaxation in a fixed cell, 5 runs (cell with vacuum): from 31 s (48 atoms, 25 k-points, 4 steps) to 3.0 min (72 atoms, 20 k-points, 5 steps) on 16 vCPUs (AMD EPYC), summing to 7.5 min.", "r²SCAN single point, 8 runs: from 42 s (48 atoms, 64 k-points, cell with vacuum) to 3.8 min (48 atoms, 440 k-points) on 16 vCPUs, summing to 17 min.", "r²SCAN single point, 3 runs: from 2.5 min (24 atoms, 704 k-points) to 5.3 min (24 atoms, 832 k-points) on 4 vCPUs, summing to 12 min.", "Together these used 10 vCPU-hours and 6 s of an H100.", "These runs were for 7 cuts of its faces together."]}}